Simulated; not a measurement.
{"subject": "Diffusion of one H adatom on W(110)", "series": ["Adatoms on W(110), in which the adatom changes", "H adatoms on metals' bcc (110) faces, in which the substrate's metal changes"], "substrate": "The cell has W₆₄ and one adatom, in 10.95 × 10.95 Å at 109°, and is 22.2 Å high. It was cut from the bcc crystal (a = 3.162 Å in r²SCAN+rVV10), with close-packed rows along x, and its lowest 32 atoms are held. The clean slab was relaxed in each semilocal method, also from one random shake, which found nothing lower by over 0.02 eV. No other reconstruction was tried, whatever the real face does.", "method": {"r²SCAN+rVV10": "Plane-wave PAW in the DFT code, with a cutoff of 510 eV (the middle of a smooth one), 3 × 3 k-points centred on Γ, Gaussian smearing of 0.15 eV extrapolated to zero, and a dipole correction. Sites and saddles were run without spin, unless a test of each found a lower magnetic state. Each site and saddle is converged to 0.03 eV/Å on DFT's own forces, and each saddle's DFT curvature along its path is negative or nearly zero, unless a doubt says otherwise. Forces had an SCF tolerance of 1e-6 eV an atom, which is looser than the default. Each energy had the default, and the program's search for lower electronic states.", "PBEsol": "Converged in the same way at its own lattice constant (-0.2%), with a cutoff of 510 eV. Its points began at r²SCAN+rVV10's, and it had no search of its own for other sites or paths.", "RPBE": "Converged in the same way at its own lattice constant (+1.1%), with a cutoff of 510 eV. Its points began at r²SCAN+rVV10's, and it had no search of its own for other sites or paths.", "search": "The learned potential PET-MAD-S v1.6.0, corrected to this case's 11 r²SCAN+rVV10 points, proposed the structures. From 6 unlike places it found 1 site and traced 3 paths between sites. Exchange with the surface's atoms isn't covered. Every energy here is DFT's, but which sites a saddle joins, and the stability of each point in other directions, rest on that corrected potential.", "left_out": "The energies have no zero-point or thermal part, and no spin–orbit coupling. The cell is neutral, and the surface has no defects but those named."}, "known_errors": ["Against 87 measured barriers on flat faces, mostly of metals, r²SCAN+rVV10's median error is 26% (0.08 eV), more often too high than too low, which misses our mark of 20%. Between cases that share an adatom or a substrate and differ by over 0.1 eV, it has the right order in 169 of 186 pairs, with a mean error of 47% of the mean difference. The measurements have errors too, and those of different laboratories sometimes differ severalfold. On the 67 that all three have, the median errors are 25% in r²SCAN+rVV10, 26% in PBEsol and 19% in RPBE.", "Against 26 measured adsorption energies of metal atoms, nearly all on metals, r²SCAN+rVV10's median error is 26% (0.53 eV; always guessing the measured median gives 15%), and it binds too strongly in 21. That misses our mark of 10%.", "A harder search from other starts, begun on another potential, was made for 24 random cases of this sort. It changed none of 31 barriers by over 0.03 eV, and 2 more had a value in only one of the searches. Rearranged structures are only met by chance, and it met one over 0.1 eV below the usual search's lowest in 1 of those cases. In one its lowest site was 1.6 eV (20%) higher.", "In 15 random cases on flat metals, two more layers with a finer k-mesh and more vacuum changed barriers by a mean of 0.01 eV (2% of their mean size) and at most 0.03 eV, and adsorption energies by a mean of 0.04 eV (1% or less of their mean size) and at most 0.14 eV. In 1 case the larger cell gave no barrier. In one more the two cells' lowest sites were unlike structures, 2.8 eV apart.", "In 11 random cases on flat metals, a wider cell changed barriers by a mean of 0.01 eV (3% of their mean size) and at most 0.07 eV, and adsorption energies by a mean of 0.04 eV (1% of their mean size) and at most 0.11 eV. In one more the two cells' lowest sites were unlike structures, 1.1 eV apart."], "meanings": "An adsorption energy is from the clean slab and the free atom, and is negative where the atom binds. A barrier for hopping is the highest saddle on the lowest route that was found from the adatom's lowest site to a copy of it, less that site's energy. A structure counts as rearranged, and not as a site, if an atom of the slab has left its place, or if the adatom lies over 2 Å below where it would touch the slab from above (by covalent radii).", "energies_eV": {"barrier for hopping, in the easiest direction": {"r²SCAN+rVV10": 0.099, "PBEsol": 0.092, "RPBE": 0.064}, "barrier for hopping, in any other direction": {"r²SCAN+rVV10": 0.239, "PBEsol": 0.223, "RPBE": 0.234}, "adsorption energy": {"r²SCAN+rVV10": -3.219, "PBEsol": -3.219, "RPBE": -2.935}}, "agreement_between_methods": ["The barrier for hopping spans 0.035 eV among these 3 methods, or 41% of their mean size.", "The adsorption energy spans 0.284 eV among these 3 methods, or 9% of their mean size.", "They agree on the sign of each energy that more than one of them gives."], "rates_per_second": {"about": "At 25, 100, 250 and 400 °C, for crossing one copy of that saddle from the site that its barrier counts from, by transition-state theory with no tunnelling or recrossing. Every method takes r²SCAN+rVV10's prefactors, which treat the adatom alone, on a held slab, as a quantum harmonic oscillator. The prefactors haven't been checked against measurements, and an error of 0.1 eV in a barrier changes a rate 49-fold at 25 °C and 5.6-fold at 400 °C.", "hopping, in the easiest direction": {"prefactor": "1.2e13, 1.3e13, 1.3e13, 1.4e13 (from vibrations of 23.6, 25.7 and 37.4 THz at the site, and 37.7 and 40.2 THz across the saddle)", "note": "The barrier is under 3 kT from 25 °C in RPBE, and from 100 °C in PBEsol, and from 250 °C in r²SCAN+rVV10. The motion is then no longer by separate hops, and the rate is only a scale.", "r²SCAN+rVV10": "2.6e11, 5.8e11, 1.5e12, 2.5e12", "PBEsol": "3.4e11, 7.3e11, 1.7e12, 2.9e12", "RPBE": "1.0e12, 1.7e12, 3.3e12, 4.6e12", "fastest_over_slowest": "3.9, 3, 2.2, 1.8"}, "hopping, in any other direction": {"prefactor": "2.3e13, 2.1e13, 2.0e13, 1.9e13 (from vibrations of 23.6, 25.7 and 37.4 THz at the site, and 32.1 and 37.8 THz across the saddle)", "r²SCAN+rVV10": "2.1e9, 1.3e10, 9.9e10, 3.2e11", "PBEsol": "4.0e9, 2.1e10, 1.4e11, 4.2e11", "RPBE": "2.6e9, 1.5e10, 1.1e11, 3.4e11", "fastest_over_slowest": "1.9, 1.6, 1.4, 1.3"}}, "routes_in_r²SCAN+rVV10": {"barrier for hopping, in the easiest direction": "The route runs along [001]. On the corrected potential the route has 2 moves, of 1.8 and 1.8 Å, and advances by (-1.8, -2.6) Å.", "barrier for hopping, in any other direction": "The route runs across [001]. On the corrected potential the route has 2 moves, of 1.4 and 1.8 Å, and advances by (2.7, 0.0) Å."}, "sites_and_saddles_in_r²SCAN+rVV10": {"lowest site": {"place": "a threefold site", "nearest_neighbours_A": "1 W at 1.91, 2 W at 2.04", "height_over_the_clean_slab's_outermost_atom_A": 1.1, "most_displaced_atom_of_the_slab": "W, by 0.03 Å", "adatom's_Bader_charge_e": -0.5, "adatom's_Hirshfeld_moment_muB": 0.0, "change_in_the_work_function_eV": -0.02, "atoms_around_the_adatom_A": "H 0.00 0.00 0.00; W 1.29 -0.91 -1.09; W 0.35 1.70 -1.08; W -1.48 -0.89 -1.08; W -2.41 1.70 -1.10; W -0.56 0.39 -3.25; W 3.10 1.68 -1.10; W -0.55 -3.48 -1.10; W 2.18 0.39 -3.26; W 0.36 -2.19 -3.26"}, "saddle of the hop in the easiest direction": {"energy_over_the_lowest_site_eV": 0.099, "place": "a short bridge", "nearest_neighbours_A": "1 W at 1.88, 1 W at 1.89", "height_over_the_clean_slab's_outermost_atom_A": 1.35, "most_displaced_atom_of_the_slab": "W, by 0.05 Å", "adatom's_Bader_charge_e": -0.47, "adatom's_Hirshfeld_moment_muB": 0.0, "change_in_the_work_function_eV": -0.02, "adatom's_rough_share_of_the_motion_along_the_path": 1.0, "atoms_around_the_adatom_A": "H 0.00 0.00 0.00; W 0.52 -1.25 -1.31; W -0.42 1.29 -1.31; W -2.26 -1.27 -1.36; W 2.36 1.32 -1.36; W -3.16 1.31 -1.35; W 3.25 -1.26 -1.35; W -1.32 0.02 -3.51; W 1.42 0.02 -3.51"}, "saddle of the hop in another direction": {"energy_over_the_lowest_site_eV": 0.239, "place": "a long bridge (the lattice's own site)", "nearest_neighbours_A": "2 W at 1.94", "height_over_the_clean_slab's_outermost_atom_A": 1.09, "most_displaced_atom_of_the_slab": "W, by 0.03 Å", "adatom's_Bader_charge_e": -0.47, "adatom's_Hirshfeld_moment_muB": 0.0, "change_in_the_work_function_eV": -0.02, "adatom's_rough_share_of_the_motion_along_the_path": 0.98, "atoms_around_the_adatom_A": "H 0.00 0.00 0.00; W 0.93 1.31 -1.08; W -0.93 -1.31 -1.08; W -1.84 1.30 -1.08; W 1.84 -1.30 -1.08; W 0.00 0.00 -3.25; W -0.01 3.87 -1.09; W 3.65 1.29 -1.09; W 0.00 -3.87 -1.09; W -3.65 -1.29 -1.09"}}, "clean_surface": {"work_function_eV": {"r²SCAN+rVV10": 4.98, "PBEsol": 4.91, "RPBE": 4.67}, "top_layer's_d_band_centre_from_the_Fermi_level_eV": {"r²SCAN+rVV10": {"W": 0.0}}}, "free_atom": {"moment_muB": {"r²SCAN+rVV10": 1.0, "PBEsol": 1.0, "RPBE": 1.0}}, "run_times": ["r²SCAN+rVV10 relaxation of a bulk metal in the DFT code (1 atoms): 9 s on 8 vCPUs (AMD EPYC).", "r²SCAN+rVV10 relaxation of a clean slab (64 atoms): 432 s on 16 vCPUs (AMD EPYC).", "search for sites and paths on the learned potential PET-MAD-S v1.6.0 (65 atoms): 67 s on 8 vCPUs (AMD EPYC).", "r²SCAN+rVV10 single points that steer the search in the DFT code (65 atoms): 100 s on 16 vCPUs (AMD EPYC).", "search for sites and paths on the learned potential PET-MAD-S v1.6.0, corrected to the DFT points so far, 5 runs (65 atoms): 83 to 132 s each on 8 vCPUs (AMD EPYC).", "r²SCAN+rVV10 points that settle a minimum, and its search for lower states, in the DFT code (65 atoms): 403 s on 16 vCPUs (AMD EPYC).", "r²SCAN+rVV10 points that settle a saddle, and its search for lower states, in the DFT code, 2 runs (65 atoms): 413 to 574 s each on 16 vCPUs (AMD EPYC).", "r²SCAN+rVV10 single point of a clean slab, with the search for lower states, in the DFT code (64 atoms): 444 s on 16 vCPUs (AMD EPYC).", "r²SCAN+rVV10 states of a free atom in the DFT code (1 atoms): 43 s on 8 vCPUs (AMD EPYC).", "r²SCAN+rVV10 single points for the adatom's vibrations in the DFT code, 3 runs (65 atoms): 171 to 177 s each on 16 vCPUs (AMD EPYC).", "PBEsol relaxation of a bulk metal in the DFT code (1 atoms): 8 s on 8 vCPUs (AMD EPYC).", "PBEsol relaxation of a clean slab, 2 runs (64 atoms): 22 to 196 s each on 16 vCPUs (AMD EPYC).", "PBEsol single point of a clean slab, with the search for lower states, in the DFT code (64 atoms): 266 s on 16 vCPUs (AMD EPYC).", "PBEsol states of a free atom in the DFT code (1 atoms): 8 s on 8 vCPUs (AMD EPYC).", "PBEsol points that settle a minimum, and its search for lower states, in the DFT code (65 atoms): 207 s on 16 vCPUs (AMD EPYC).", "PBEsol points that settle a saddle, and its search for lower states, in the DFT code, 2 runs (65 atoms): 218 to 243 s each on 16 vCPUs (AMD EPYC).", "RPBE relaxation of a bulk metal in the DFT code (1 atoms): 7 s on 8 vCPUs (AMD EPYC).", "RPBE relaxation of a clean slab, 2 runs (64 atoms): 18 to 209 s each on 16 vCPUs (AMD EPYC).", "RPBE single point of a clean slab, with the search for lower states, in the DFT code (64 atoms): 380 s on 16 vCPUs (AMD EPYC).", "RPBE states of a free atom in the DFT code (1 atoms): 10 s on 8 vCPUs (AMD EPYC).", "RPBE points that settle a minimum, and its search for lower states, in the DFT code (65 atoms): 227 s on 16 vCPUs (AMD EPYC).", "RPBE points that settle a saddle, and its search for lower states, in the DFT code, 2 runs (65 atoms): 252 to 273 s each on 16 vCPUs (AMD EPYC)."]}